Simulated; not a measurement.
{"formula": "LaRhZn3", "space_group": "P2_1/m", "property": "relaxed structure and formation energy", "method": {"name": "r²SCAN", "program": "dft", "known_error": "On alloys and other crystals with few anions or none in our tests, it missed measured formation enthalpies by 0.05 eV per atom and volumes by 1.5% on average. Its competing phases and elements may have used any of our builds. Put on one zero, their energies agreed within 0.13 meV per atom in nine of ten, but about one magnetic run in fifty ended in another state."}, "notes": ["A learned potential took the relaxation's first steps, and DFT finished it. No distortion of lower symmetry was looked for, except any that an order of spins or orbitals brings, so the crystal may be unstable against one.", "The hull is built from a list of measured and predicted phases of these elements, in the same method. Most of those were relaxed by a learned potential and then loosely by DFT, which in a few left the potential's cell as it was.", "In our tests the cohesive energies of 22 transition metals missed by 0.4 eV per atom on average, and a compound carries its elements' errors in proportion.", "The states at the Fermi level are averaged over about 0.1 eV.", "A label such as Zn1 counts that element's sites, in the structure's order.", "The formation energy is relative to double hcp La, fcc Rh and hcp Zn.", "Our list of phases has no other structure of this formula, so none was compared."], "structure": {"cell": {"a": 5.463, "b": 5.426, "c": 6.154, "beta": 92.59}, "sites": [["La", "2e", 0.1488, 0.25, 0.1911], ["Rh", "2e", 0.8939, 0.25, 0.6374], ["Zn", "2e", 0.6172, 0.25, 0.955], ["Zn", "4f", 0.3311, 0.0147, 0.6659]], "relaxed_in": "r²SCAN", "before_relaxation": {"source": "a calculated one from the Alexandria database", "space_group": "P2_1/m", "cell": {"a": 5.554, "b": 5.502, "c": 6.127, "beta": 92.28}, "sites": [["La", "2e", 0.1483, 0.25, 0.1867], ["Rh", "2e", 0.9056, 0.25, 0.635], ["Zn", "2e", 0.6198, 0.25, 0.9527], ["Zn", "4f", 0.3318, 0.0126, 0.6643]]}}, "values": {"formation_energy_eV_per_atom": -0.46, "energy_above_hull_meV_per_atom": 91, "cohesive_energy_eV_per_atom": 3.22, "band_gap_eV": 0.0, "states_at_fermi_level_per_eV_per_atom": 0.47, "unenhanced_sommerfeld_coefficient_mJ_per_K2_per_mol_of_atoms": 1.1, "density_g_per_cm3": 7.98, "volume_Å3_per_atom": 18.22, "magnetic_order": "none", "dimensions_of_bonding": 3, "is_polar": false, "nearest_neighbours_Å": {"Rh–Zn": 2.52, "Zn–Zn": 2.55, "La–Rh": 2.92}, "neighbours": {"La": "4 Rh (2 at 2.92, 1 at 3.14 and 1 at 3.62 Å), 12 Zn at 3.00 to 3.66 Å and 2 La at 3.90 Å", "Rh": "5 Zn (1 at 2.52, 2 at 2.62 and 2 at 2.71 Å), 4 La (2 at 2.92, 1 at 3.14 and 1 at 3.62 Å) and 2 Rh at 3.43 Å [2 more Zn at 3.34 Å]", "Zn1": "1 Rh at 2.52 Å, 6 Zn (2 at 2.64, 2 at 2.74 and 2 at 3.06 Å) and 4 La (1 at 3.00, 2 at 3.15 and 1 at 3.19 Å)", "Zn2": "5 Zn at 2.55 to 2.87 Å, 2 Rh at 2.62 and 2.71 Å and 3 La (1 at 3.15, 1 at 3.27 and 1 at 3.30 Å)"}, "lowest_mixture_of_other_formulas": [{"formula": "LaRh2Zn3", "space_group": "P6/mmm", "share_of_atoms": 0.4, "formation_energy_eV_per_atom": -0.65, "structure_is_from": "our own calculations"}, {"formula": "LaZn4", "space_group": "Cmcm", "share_of_atoms": 0.333, "formation_energy_eV_per_atom": -0.372, "structure_is_from": "the Materials Project"}, {"formula": "LaRhZn2", "space_group": "Pnma", "share_of_atoms": 0.267, "formation_energy_eV_per_atom": -0.626, "structure_is_from": "our own calculations"}], "energy_above_that_mixture_meV_per_atom": 91}, "notes_on_the_results": {"notes": ["No lower state came from starting with parallel or opposed spins."]}, "run_times": {"relaxation_and_ground_state": ["The learned potential PET-MAD, first guess at the structure, which DFT may not use (10 atoms): 15 s on 4 vCPUs (Intel Xeon).", "r²SCAN single point, 4 runs (10 atoms): from 14 s (48 k-points, spin-polarised) to 33 s (200 k-points, light settings) on 4 vCPUs (Intel Xeon), summing to 87 s.", "r²SCAN single point, 9 runs: from 9 s to 21 s (both of those: 20 atoms, 100 k-points, spin-polarised, light settings) on 16 vCPUs (Intel Xeon), summing to 2.4 min.", "r²SCAN relaxation (10 atoms, 210 k-points, 7 steps): 23 s on 16 vCPUs (Intel Xeon).", "r²SCAN single point with band energies (10 atoms, 250 k-points, bands at 358 k-points): 25 s on 16 vCPUs (Intel Xeon).", "Together these used 58 vCPU-minutes."]}}